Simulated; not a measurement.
{"formula": "Rh2CuAl3", "space_group": "P4/mmm", "property": "orbital make-up of the electronic states", "method": {"name": "r²SCAN, with Löwdin's projections of the states", "program": "our DFT code", "known_error": "In our tests on 61 crystals, our DFT code and VASP agreed within 0.05 eV on a centre and 1 point on a share nine times in ten, but another choice of orbitals often changes a share by 10 to 60% of itself, and typically moves a centre by 0.1 eV, or by 0.3 for an early metal's d and 0.7 for a metal's p."}, "notes": ["Our DFT code projects the states on free atoms' orbitals, made orthogonal by Löwdin's method, and our own script averages over energy, so counts and shares are approximate.", "A shell's centre is the mean energy of the middle 80% of its filled states, over all its element's atoms, and its marks are the means around their 10% and 90% points. Its count includes its share of the bonds, so a formally empty shell has one too.", "Energies are from the Fermi level, and states are counted down to −12 eV, or −17 for Al 3p. A shell may have gaps between its marks, so its centre is a mean and needn't be a level. Weight in a distant band can pull a mark far out, and the centre too.", "Densities of states are of both spins, and are converged to about 5%, except beside narrow peaks and in dips. Those at the Fermi level are averaged over about 0.1 eV, so beside a steep edge they take in its tail.", "The rest of the states lies in shells that aren't named, such as most elements' outer s, or in no orbital, as between the atoms. Most metals' empty p shells aren't projected on, so their neighbours' counts and shares take in part of that weight."], "values": {"filled_shells": {"Rh 4d": {"electrons_per_atom": 8.5, "centre_eV": -3.44, "lower_mark_eV": -5.8, "upper_mark_eV": -1.7}, "Cu 3d": {"electrons_per_atom": 9.7, "centre_eV": -4.12, "lower_mark_eV": -5.3, "upper_mark_eV": -3.0}, "Al 3p": {"electrons_per_atom": 2.2, "centre_eV": -4.64, "lower_mark_eV": -8.3, "upper_mark_eV": -1.2}}, "states_at_the_fermi_level_per_eV_per_atom": 0.22, "mean_states_per_eV_per_atom_in_ranges_from_the_fermi_level": {"−1.5 to 0 eV": 0.28, "−0.3 to 0 eV": 0.21, "0 to 0.3 eV": 0.24, "0 to 1.5 eV": 0.32}, "shares_at_the_fermi_level_percent": {"Rh 4d": 49, "Al 3p": 32, "Cu 3d": 4, "the rest": 16}, "states_at_the_fermi_level_per_eV_per_atom_of_its_element": {"Rh 4d": 0.32, "Cu 3d": 0.055, "Al 3p": 0.14}}, "structure": {"cell": {"a": 2.958, "c": 8.994}, "sites": [["Rh", "2g", 0, 0, 0.3311], ["Cu", "1a", 0, 0, 0], ["Al", "1d", 0.5, 0.5, 0.5], ["Al", "2h", 0.5, 0.5, 0.1651]], "relaxed_in": "r²SCAN", "starting_structure": "a calculated one from the Alexandria database"}, "ground_state": {"method": "r²SCAN", "program": "our DFT code", "energy_above_hull_meV_per_atom": 32, "magnetic_order": "none"}, "notes_on_the_results": {"notes": ["Within 1.5 eV of the Fermi level the density of states, per eV and atom and averaged over about 0.1 eV, is highest (0.42) at +0.60 eV. Within 1.5 eV of the Fermi level it is lowest (0.19) at the upper end of that range."]}, "run_times": {"this_property": ["Our DFT code, r²SCAN single point with density of states (6 atoms, 576 k-points, 3,872-point k-mesh for the density of states): 20 s on 4 vCPUs (AMD EPYC)."]}}